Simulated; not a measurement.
{"formula": "Ca4Ni3C4N", "space_group": "C2/m", "property": "electric field gradients and quadrupole couplings", "method": {"name": "r²SCAN", "program": "our DFT code", "known_error": "In our tests on 74 crystals, none a known magnet or with a U, 83 quadrupole couplings lay typically 10% from the measured ones, but small ones can be far off, and in four salts with nearly degenerate d orbitals Fe's Mössbauer splittings were mostly 1.6 to 3 times too large."}, "notes": ["The gradients are for atoms at rest. Vzz is the tensor's principal value of largest size. A coupling is the size of eQVzz/h, for the isotope's tabulated quadrupole moment Q (Stone, IAEA, INDC(NDS)-0833, 2021). A site's number counts its element's sites in the structure's order.", "The gradients are those of the magnetic state, whose order, uneven filling of the orbitals or slight distortion can give a site a gradient or an asymmetry that the structure's symmetry forbids. Where it makes a site's atoms differ, the largest is given. An NQR line leaves out the hyperfine field of that order, which would split it."], "caution": "Some of these results are doubtful; see the notes after them.", "values": {"sites": {"Ca1": {"Vzz_1e21_V_per_m2": 2.67, "asymmetry": 0.25, "isotope": "43Ca", "quadrupole_coupling_size_MHz": 2.63, "highest_NQR_line_MHz": 0.561}, "Ca2": {"Vzz_1e21_V_per_m2": -3.24, "asymmetry": 0.33, "isotope": "43Ca", "quadrupole_coupling_size_MHz": 3.2, "highest_NQR_line_MHz": 0.677}, "Ni1": {"Vzz_1e21_V_per_m2": 2.16, "asymmetry": 0.18, "isotope": "61Ni", "quadrupole_coupling_size_MHz": 8.46, "highest_NQR_line_MHz": 4.25}, "Ni2": {"Vzz_1e21_V_per_m2": 5.2, "asymmetry": 0.37, "isotope": "61Ni", "quadrupole_coupling_size_MHz": 20.4, "highest_NQR_line_MHz": 10.4}, "C1": {"Vzz_1e21_V_per_m2": -4.28, "asymmetry": 0.04}, "C2": {"Vzz_1e21_V_per_m2": -5.13, "asymmetry": 0.07}, "N": {"Vzz_1e21_V_per_m2": 1.15, "asymmetry": 0.47, "Vzz_axis": "at 88° to its shortest bond (to Ni)", "isotope": "14N", "quadrupole_coupling_size_MHz": 0.569, "highest_NQR_line_MHz": 0.493}}}, "structure": {"cell": {"a": 10.985, "b": 3.724, "c": 9.769, "beta": 113.02}, "sites": [["Ca", "4i", 0.1003, 0, 0.4014], ["Ca", "4i", 0.2603, 0, 0.8383], ["Ni", "2a", 0, 0, 0], ["Ni", "4i", 0.4561, 0, 0.1598], ["C", "4i", 0.3269, 0, 0.386], ["C", "4i", 0.3964, 0, 0.3049], ["N", "2b", 0, 0.5, 0]], "relaxed_in": "r²SCAN", "starting_structure": "a calculated one, made by putting other elements into a structure from the Materials Project or the Crystallography Open Database and relaxing it with the learned potential PET-OMat"}, "ground_state": {"method": "r²SCAN", "program": "our DFT code", "energy_above_hull_meV_per_atom": 53, "magnetic_order": "antiferromagnetic", "kind_of_order_is_decided_in_this_method": false}, "notes_on_the_results": {"notes": ["By Löwdin's projections, N's p orbital along the axis of Vzz holds 1.50 electrons, and the two across it 1.47 each on average. These counts move charge from anions to cations, so they compare only between sites with like neighbours, and to about 0.03 electron. In our tests an imbalance of under 0.2 electron followed the gradient poorly.", "The gradient at Ni1 and Ni2 is less sure than the known error says. In our repeats of gradients over 0.3 × 10²¹ V/m² that passed our other checks, our DFT code's and VASP's sizes differed by over a quarter at 17 of 48 sites of Ni and 12 of 44 of Ir, against 4% of all others.", "At Ca1, Ca2, Ni1, Ni2, C1 and C2, a coarser mesh of k-points may change the gradient by up to a quarter, or by 0.04 × 10²¹ V/m² where it is small.", "The remaining notes are on the crystal's structure and ground state.", "The magnetic order is undecided, since the lowest states are too close to rank with confidence. DFT often gives a metal weak moments that the real one lacks, so this one's may not be real."]}, "run_times": {"this_property": ["Our DFT code, r²SCAN single point with electric field gradients, 2 runs (24 atoms, spin-polarised): 3.4 min (300 k-points) and 3.5 min (540 k-points) on 16 vCPUs (AMD EPYC).", "Our DFT code, r²SCAN single point (24 atoms, 375 k-points, spin-polarised): 4.0 min on 16 vCPUs (AMD EPYC).", "Together these used 2.9 vCPU-hours."]}}